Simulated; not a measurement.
{"formula": "Mg3Ga2Al3", "space_group": "P6_3/mmc", "property": "optical response and colour of a metal", "method": {"name": "r²SCAN", "program": "dft", "known_error": "In our tests on 21 metals, its reflectance near 633 nm missed the measured one by 4 percentage points in the median, but by 19 to 28 in copper, TiN and AuAl₂, and in an earlier test by 38 in VN."}, "notes": ["The spectrum is that of independent particles, without local fields or spin–orbit coupling. The free electrons' damping isn't calculated, but taken as 0.1 eV. The transitions between bands are smeared by 0.1 eV, and their lifetimes, which would smooth peaks and dips, are left out.", "A reflectance is a flat surface's at normal incidence, and the colour is that of its mirror reflection in daylight. They and ε are means over polarisations. The film is free-standing and has that mean ε, and the sunlight is AM1.5G. The sphere is far smaller than the wavelength, and a value for a range is a mean over photon energy.", "The lowest plasmon is taken as the first energy at which ε₁ rises through zero with an ε₂ under 2, or under 5 if that zero is sharp. The strongest peak of energy loss can lie far higher. Over 8 eV ε₁ often grazes zero, so the plasmon can be many eV wide, and another zero could have counted. Its energy hasn't been tested against measurement."], "values": {"unscreened_plasma_energy_of_free_electrons_eV": 4.65, "least_unscreened_plasma_energy_over_polarisations_eV": 4.3, "polarisation_of_plasmon_and_onset": "across c", "lowest_plasmon_eV": 13.6, "interband_onset_eV": null, "reflectance_percent": {"450 nm": 81, "550 nm": 80, "633 nm": 77, "650 nm": 77}, "permittivity_at_633_nm": {"ε1": -29, "ε2": 38}, "interband_ε2": {"0.5 eV": 103, "0.75 eV": 119, "1 eV": 97, "1.25 eV": 88, "1.5 eV": 59, "2 eV": 36, "3 eV": 11, "5 eV": 2.4}, "plasmonic_quality_−ε1/ε2_at_633_nm": 0.78, "colour_CIELAB": {"L*": 91, "a*": -1, "b*": -1, "C*": 1}, "sunlight_absorbed_by_an_opaque_piece_percent": 22, "daylight_through_a_10_nm_film_percent": 10, "width_of_hyperbolic_range_eV": 0.0, "absorption_of_a_small_sphere_in_water_um2_per_um3": {"400 to 700 nm": 6.1, "700 to 1350 nm": 1.8}, "mean_interband_ε2_from_800_to_2500_nm": 97}, "structure": {"cell": {"a": 5.324, "c": 12.564}, "sites": [["Mg", "2a", 0, 0, 0], ["Mg", "4f", "1/3", "2/3", 0.1302], ["Ga", "4f", "1/3", "2/3", 0.58], ["Al", "6h", 0.8368, 0.6736, 0.25]], "relaxed_in": "r²SCAN", "starting_structure": "a guess, made by putting other elements into another crystal's structure, and relaxing or resizing it with learned potentials"}, "ground_state": {"method": "r²SCAN", "program": "dft", "energy_above_hull_meV_per_atom": 81, "magnetic_order": "none"}, "notes_on_the_results": {"notes": ["The free electrons' plasma energy is 4.65 eV (4.8 across c and 4.3 along c). The plasmon is given for light polarised across c, where the crystal conducts best. That polarisation's ε₁ first rises through zero at 0.41 eV, but with an ε₂ of 132 that is too damped to count as a plasmon. The lowest zero that is sharp, or has little loss, is the plasmon at 13.60 eV.", "Up to 8 eV, the mean ε₂ of the transitions between bands has a local peak of 119 at 0.7 eV. For light polarised across c, the ε₂ of the transitions between bands is already over 1 at 0.3 eV, the lowest energy that is looked at, so no onset is given. A clear window, in which it stays under 1 just above the plasmon, is looked for only where the plasmon lies under 5 eV.", "At 633 nm, depending on the polarisation, it reflects 81% across c and 71% along c, a contrast of 10 points.", "The absorption of a small sphere of it in water has no strong, clear peak between 0.5 and 5 eV, but rises to 69 μm² per μm³ by 5 eV. The sphere's plasmon needs ε₁ near −3.5 and a small ε₂.", "From 0.84 eV to 1.13 eV, ε₁ is negative for one polarisation and positive for another. But to count as hyperbolic it has to be larger in size than ε₂ in both, and no such range is 0.05 eV wide. Within that stretch it comes nearest at 1.04 eV, where ε is −15 + 104i across c and 9.0 + 87i along c."]}, "run_times": {"this_property": ["r²SCAN single point with independent-particle optics (16 atoms, 256 k-points, 158 bands, k·p interpolation between the k-points): 2.4 min on 4 vCPUs (AMD EPYC)."]}}